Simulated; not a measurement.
{"formula": "SrAuSbSe3", "space_group": "P2_1/m", "property": "band gap", "method": {"name": "HSE06, without phonons or spin–orbit coupling, but for the values that name the coupling", "program": "dft", "known_error": "In our tests HSE06 closed several narrow gaps, of up to 0.3 eV, and an optical one of 0.75 eV. A zero can also be false where the real crystal has a lower symmetry."}, "notes": ["The calculation keeps the crystal's symmetry, so it could miss a gap that needs orbitals or charges to order, or atoms to pair."], "caution": "The crystal's structure or ground state is in some doubt; see the notes after the results.", "structure": {"cell": {"a": 8.277, "b": 4.013, "c": 10.424, "beta": 118.37}, "sites": [["Sr", "2e", 0.2745, 0.25, 0.2517], ["Au", "2e", 0.1077, 0.25, 0.4987], ["Sb", "2e", 0.7431, 0.25, 0.1495], ["Se", "2e", 0.0658, 0.25, 0.903], ["Se", "2e", 0.5313, 0.25, 0.8651], ["Se", "2e", 0.6949, 0.25, 0.4983]], "relaxed_in": "r²SCAN+rVV10", "starting_structure": "a calculated one from the Alexandria database"}, "values": {"band_gap_eV": 0.0, "band_gap_with_spin_orbit_eV": 0.0}, "ground_state": {"method": "r²SCAN+rVV10", "program": "dft", "energy_above_hull_meV_per_atom": 64, "band_gap_eV": 0.0, "band_gap_with_spin_orbit_eV": 0.0, "magnetic_order": "none"}, "notes_on_the_results": {"notes": ["The valence and conduction bands overlap, by at least 0.33 eV.", "When HSE06 is made self-consistent with spin–orbit coupling, any gap is still under 0.05 eV.", "The remaining notes are on the crystal's structure and ground state.", "The crystal's relaxation moved far from the starting structure."]}, "run_times": {"this_property": ["HSE06 single point with band energies (12 atoms, 48 k-points, bands at 7 k-points): 40 s on 16 vCPUs (AMD EPYC).", "HSE06+SOC single point with band energies (12 atoms, 48 k-points, bands at 3 k-points): 4.2 min on 32 vCPUs (AMD EPYC).", "Together these used 2.4 vCPU-hours."]}}